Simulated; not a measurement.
{"formula": "LaVS3", "space_group": "Pnma", "property": "band gap and magnetic moments under pressure", "method": {"name": "r²SCAN, from cells of slightly less and more volume with the shape and atoms relaxed, at 0 K", "program": "dft", "known_error": "In our tests of r²SCAN on nine mostly stiff crystals without moments, the gap's dE/d ln V was on average 1.0 eV from the measured one and its dE/dP 7 meV per GPa, though a soft crystal's error per GPa can be many times that, and those tests say nothing of a magnet's slopes."}, "notes": ["The remaining notes are on the crystal's structure and ground state.", "r²SCAN can choose the wrong magnetic order, or give one to a crystal that really has none."], "caution": "Some of these results are doubtful; see the notes after them.", "structure": {"cell": {"a": 7.829, "b": 3.833, "c": 13.278}, "sites": [["La", "4c", 0.0811, 0.25, 0.168], ["V", "4c", 0.361, 0.25, 0.9527], ["S", "4c", 0.2049, 0.25, 0.7912], ["S", "4c", 0.3298, 0.25, 0.5048], ["S", "4c", 0.4755, 0.25, 0.1126]], "relaxed_in": "r²SCAN", "starting_structure": "a calculated one from the Materials Project"}, "values": {"gap_slope_with_pressure_meV_per_GPa": 8.7, "gap_slope_with_log_volume_eV": -0.78, "least_direct_gap_slope_with_log_volume_eV": -0.8, "log_moment_slope_with_log_volume": 0.33, "hydrostatic_bulk_modulus_GPa": 90.0}, "ground_state": {"method": "r²SCAN", "program": "dft", "energy_above_hull_meV_per_atom": 0, "band_gap_eV": 0.33, "magnetic_order": "ferromagnetic", "kind_of_order_is_decided_in_this_method": false}, "notes_on_the_results": {"notes": ["With 1% less and more volume (steps of 0.01 in ln V), and the shape and atoms relaxed, in the same magnetic order, the pressure changes by +0.92 and −0.88 GPa, which is a bulk modulus of 90.0 GPa. Each 1% of volume changes a by 0.38%, b by 0.31% and c by 0.31%.", "The r²SCAN gap changes by +7 meV when squeezed and by −8 meV when stretched, so dE/d ln V is −0.78 eV and dE/dP is 8.7 meV per GPa.", "The least direct gap changes by +8 meV when squeezed and by −8 meV when stretched, so its dE/d ln V is −0.80 eV and its dE/dP is 8.9 meV per GPa.", "The integral of the spin density's size, which is 0.48 μB per atom, changes by −0.33% when squeezed and by +0.33% when stretched, so d ln m/d ln V is 0.33. The net moment doesn't change.", "A slope of under 1 eV in the volume is within the method's error, so even its sign is unsure.", "The remaining notes are on the crystal's structure and ground state.", "The magnetic order is undecided, since the lowest states are too close to rank with confidence.", "The gap depends on the order: in r²SCAN and on the same k-points, another state, with opposed spins and no net moment, has a gap that is 0.15 eV wider.", "Without a U, the gap in r²SCAN of a compound with moments on an open d shell can be several times too narrow."]}, "run_times": {"this_property": ["r²SCAN relaxation in a fixed cell, 6 runs (20 atoms, 120 k-points, spin-polarised): from 24 s (1 step) to 53 s (5 steps) on 16 vCPUs (AMD EPYC), summing to 4.0 min.", "r²SCAN single point with band energies, 3 runs (20 atoms, 120 k-points, spin-polarised): from 16 s (bands at 29 k-points) to 25 s (bands at 42 k-points) on 16 vCPUs (AMD EPYC), summing to 63 s.", "Together these used 80 vCPU-minutes."]}}